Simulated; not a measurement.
{"material": "amorphous Si₀.₉Mg₀.₁O₁.₉ on monolayer MoS₂", "family": "amorphous insulators on monolayer channels", "design": {"channel": "MoS2", "host": "Si", "guest": "Mg", "share": 0.1, "nitrogen": 0}, "what": "one periodic stack of amorphous Si₀.₉Mg₀.₁O₁.₉ and monolayer MoS₂, with two interfaces", "formula": "Mg4Mo12H8O88S24Si40", "method": "A stack is periodic, with one perfect trigonal prismatic sheet of 12 formula units between the two faces of a film of the insulator. The film was melted and quenched alone by the learned potential PET-MAD, with every mass set to 25 u, and four hydrogens on each face, which extra anions balance (two H₂O in an oxide). Restraints kept it within 21 Å, the anions apart, and each hydrogen on an anion near its face. That potential, with D3's dispersion, laid the sheet on the film and set the stack's height. Then r²SCAN+rVV10 relaxed its atoms for up to about eight steps at Γ, and r²SCAN at one other k-point lined up the sheet and the film's middle by the potentials at their atoms. The insulator's edges are medians over 6 cells of the glass alone, which PET-MAD quenched and r²SCAN relaxed. They are from PBE0 with 1/ε∞ of exact exchange, in one snapshot of PET-MAD's zero-point and 300 K vibrations. The sheet is cut from the 2H crystal, as r²SCAN+rVV10 relaxes that. Its edges are the free sheet's in HSE06, each moved as spin–orbit coupling moves r²SCAN's. The code is our DFT code, but for the crystal, the spin–orbit shifts and the glass's ε∞, which are VASP's.", "check_against_measurements": {"summary": "This method failed its check, against 20 barriers for holes by photoemission on MoS₂ and WS₂ of one or more layers. A change of insulator was 1.31 eV off (root mean square), where 0.5 was allowed and predicting no change gives 1.28. The values were 1.0 eV off, and the worst, one each of TiO₂ and ZnO, 2.5 eV. Three changes of channel on silica were 0.95 eV off, against 0.57. Six conduction edges by internal photoemission were from 0.4 eV too low to 1.4 eV too high. These figures are from before hydrogen was tethered to the anions in the melt. The channel's gap, which the barrier for electrons subtracts, is unchecked, as are the density, the permittivity and the bonds.", "properties": {}}, "caveats": ["The barriers rest on the dipoles of the film's faces, which the potential and the assumed amount of hydrogen set, and the standard errors leave that out. The potential feels no long-range field, and nothing keeps a film unpolarised. So a stack's barriers are for the film's middle, between faces whose own can differ by 2 eV. An insulator that is grown on a sheet may meet it quite differently, and its screening of the sheet's gap isn't included.", "A stack has a gap if r²SCAN gives it over 0.3 eV at its one k-point. The others are averaged in, and the mean is unsound if they are the majority.", "By our own rule, a cell is partly crystallised if its cations' strongest Bragg peak is over half a perfect crystal's. Glassy ones have 0.15 to 0.4 of it, and some lie between.", "The hybrid's gaps of these glasses can miss those of real films by about 2 eV either way. Silica's is 9.9 eV against a measured 8.9 (Afanas'ev and Stesmans, 2000).", "The quick quench leaves defects in some films, such as molecules of water, or silicon with under four anions."], "against_photoemission": "This very pair wasn't compared. In the check's SiO₂ on monolayer MoS₂, the insulator's conduction edge over the channel's valence edge is 1.41 eV above one group's measured value. In the check's SiO₂ on multilayer MoS₂, the insulator's conduction edge over the channel's valence edge is 0.97 eV above one group's measured value. This design may miss by another amount.", "this_stack": {"electron_barrier_ev": 2.859, "hole_barrier_ev": 3.92, "r2scan_gap_at_one_k_point_ev": 2.137}, "mean_of_all_stacks": {"electron_barrier_ev": 2.899, "hole_barrier_ev": 3.879, "percent_with_a_gap": 100.0}, "partly_crystallised": false, "strongest_bragg_peak_of_the_cations": 0.189, "closest_pair_across_without_hydrogen": {"atoms": "S–O", "angstrom": 3.03}, "hydrogens_on_no_anion": 0, "oxygens_with_two_or_more_hydrogens": 1, "silicons_with_under_four_anions": 1, "quench_ps": 13.8, "structure_from_learned_potential": {"lattice_angstrom": [[11.0, 0.0, 0.0], [-5.5, 9.526, 0.0], [0.0, 0.0, 27.644]], "sites_fractional": [["Mo", 0.1669, 0.6671, 0.058], ["S", 0.8311, 0.3327, 0.0017], ["S", 0.8315, 0.3339, 0.1142], ["Mo", 0.3315, 0.0001, 0.0587], ["S", 0.999, 0.6668, 0.0018], ["S", 0.9989, 0.6661, 0.1126], ["Mo", 0.1649, 0.1673, 0.0583], ["S", 0.8308, 0.8336, 0.0014], ["S", 0.8309, 0.8352, 0.1134], ["Mo", 0.3317, 0.5001, 0.0585], ["S", 0.999, 0.1675, 0.0015], ["S", 0.9969, 0.1664, 0.114], ["Mo", 0.4977, 0.834, 0.0584], ["S", 0.1666, 0.501, 0.0019], ["S", 0.1651, 0.5002, 0.1145], ["Mo", 0.4978, 0.3331, 0.0583], ["S", 0.1658, 0.0009, 0.0019], ["S", 0.1635, 0.9999, 0.1147], ["Mo", 0.6644, 0.6668, 0.0578], ["S", 0.332, 0.3341, 0.0022], ["S", 0.3316, 0.3339, 0.1146], ["Mo", 0.8313, 0.0009, 0.0574], ["S", 0.4973, 0.6668, 0.0021], ["S", 0.4988, 0.6675, 0.1145], ["Mo", 0.6645, 0.1669, 0.0582], ["S", 0.3311, 0.8343, 0.0024], ["S", 0.3314, 0.8339, 0.1149], ["Mo", 0.8304, 0.4989, 0.0576], ["S", 0.4976, 0.1664, 0.0023], ["S", 0.4986, 0.1676, 0.1147], ["Mo", 0.9979, 0.8342, 0.0577], ["S", 0.6635, 0.4993, 0.0017], ["S", 0.665, 0.5006, 0.1142], ["Mo", 0.9987, 0.3338, 0.0579], ["S", 0.6643, 0.001, 0.0022], ["S", 0.6657, 0.0012, 0.1142], ["O", 0.2904, 0.6743, 0.8474], ["O", 0.5123, 0.2681, 0.4448], ["O", 0.6597, 0.7308, 0.756], ["Si", 0.6377, 0.9064, 0.4812], ["Si", 0.4245, 0.9831, 0.7843], ["Si", 0.7942, 0.8854, 0.7383], ["O", 0.3476, 0.2085, 0.6764], ["O", 0.9482, 0.8631, 0.5987], ["O", 0.3337, 0.8534, 0.3184], ["O", 0.1564, 0.186, 0.3152], ["O", 0.2625, 0.8157, 0.5738], ["O", 0.2033, 0.0723, 0.7467], ["Si", 0.2133, 0.1008, 0.3512], ["Si", 0.8768, 0.2851, 0.3933], ["Si", 0.4699, 0.5794, 0.5155], ["O", 0.7545, 0.166, 0.6896], ["O", 0.0836, 0.2128, 0.7539], ["Si", 0.1424, 0.4172, 0.5362], ["Si", 0.833, 0.3289, 0.6739], ["Si", 0.8464, 0.2122, 0.5028], ["Si", 0.9963, 0.815, 0.2504], ["O", 0.2997, 0.7693, 0.6657], ["Si", 0.1443, 0.1475, 0.2542], ["O", 0.767, 0.0364, 0.5093], ["O", 0.9199, 0.644, 0.7847], ["O", 0.3293, 0.9946, 0.4358], ["Si", 0.94, 0.7918, 0.8039], ["Si", 0.6597, 0.0451, 0.7256], ["O", 0.7578, 0.0029, 0.7582], ["O", 0.2306, 0.7515, 0.4808], ["O", 0.5759, 0.5305, 0.6623], ["O", 0.5868, 0.8867, 0.342], ["Si", 0.4059, 0.1469, 0.266], ["Si", 0.2143, 0.0541, 0.8045], ["Si", 0.4576, 0.8086, 0.6545], ["Si", 0.6442, 0.6784, 0.8137], ["O", 0.302, 0.1683, 0.5002], ["O", 0.0466, 0.9811, 0.2475], ["O", 0.299, 0.5007, 0.5112], ["O", 0.0387, 0.3521, 0.3831], ["O", 0.3896, 0.0054, 0.2411], ["O", 0.8991, 0.6903, 0.387], ["Si", 0.984, 0.5703, 0.7494], ["O", 0.7968, 0.1289, 0.3652], ["O", 0.7768, 0.5804, 0.5771], ["O", 0.3284, 0.3525, 0.7461], ["Mg", 0.4651, 0.558, 0.7224], ["O", 0.9711, 0.3378, 0.648], ["Si", 0.4186, 0.7918, 0.3478], ["O", 0.8344, 0.8994, 0.3567], ["O", 0.1237, 0.2044, 0.6662], ["O", 0.6338, 0.4861, 0.3875], ["O", 0.8941, 0.7271, 0.2066], ["O", 0.8006, 0.7452, 0.8377], ["O", 0.2619, 0.1752, 0.4036], ["O", 0.0909, 0.5474, 0.7818], ["O", 0.3686, 0.7828, 0.4029], ["Si", 0.1609, 0.7075, 0.5334], ["Si", 0.3344, 0.5998, 0.2655], ["Si", 0.9254, 0.8207, 0.3519], ["Si", 0.3491, 0.1482, 0.4464], ["O", 0.4555, 0.6607, 0.6536], ["Si", 0.3796, 0.1697, 0.5506], ["O", 0.2109, 0.4228, 0.8236], ["O", 0.5631, 0.9014, 0.6964], ["O", 0.1761, 0.9245, 0.6685], ["O", 0.3625, 0.0613, 0.8166], ["O", 0.9016, 0.7547, 0.2983], ["O", 0.8327, 0.902, 0.6822], ["Mg", 0.7188, 0.3792, 0.5692], ["O", 0.7731, 0.0195, 0.8795], ["Si", 0.912, 0.7223, 0.5711], ["Si", 0.2112, 0.8179, 0.6986], ["Si", 0.4529, 0.7885, 0.8561], ["O", 0.5548, 0.7223, 0.8471], ["O", 0.3462, 0.1133, 0.3217], ["O", 0.8346, 0.408, 0.3771], ["Si", 0.5957, 0.4376, 0.4448], ["Si", 0.2088, 0.2056, 0.7152], ["Si", 0.296, 0.8461, 0.2615], ["O", 0.1882, 0.4574, 0.2689], ["O", 0.7633, 0.499, 0.458], ["O", 0.5662, 0.5109, 0.8033], ["O", 0.6936, 0.7891, 0.6073], ["O", 0.4236, 0.0446, 0.6332], ["O", 0.0895, 0.9415, 0.3581], ["Mg", 0.1471, 0.3681, 0.3307], ["O", 0.2485, 0.096, 0.5895], ["O", 0.7291, 0.3571, 0.6413], ["Si", 0.4144, 0.9528, 0.5845], ["O", 0.304, 0.1934, 0.2384], ["O", 0.8728, 0.4265, 0.7229], ["O", 0.5613, 0.0932, 0.7534], ["O", 0.5657, 0.7473, 0.5041], ["O", 0.4979, 0.5569, 0.5713], ["O", 0.4919, 0.9115, 0.8169], ["O", 0.3317, 0.7319, 0.2382], ["Mg", 0.5435, 0.3449, 0.6468], ["O", 0.0599, 0.6832, 0.7064], ["O", 0.1089, 0.546, 0.5461], ["O", 0.4547, 0.578, 0.2397], ["O", 0.9095, 0.0801, 0.6102], ["O", 0.7906, 0.275, 0.542], ["O", 0.3569, 0.6214, 0.7586], ["Si", 0.7323, 0.961, 0.3729], ["Si", 0.2902, 0.0685, 0.6431], ["O", 0.0768, 0.2261, 0.2267], ["O", 0.8159, 0.2405, 0.4476], ["Si", 0.3595, 0.8684, 0.4489], ["O", 0.3711, 0.6384, 0.324], ["O", 0.0208, 0.2927, 0.5044], ["Si", 0.5666, 0.6313, 0.6218], ["O", 0.2232, 0.1929, 0.8295], ["O", 0.1426, 0.3383, 0.5862], ["O", 0.52, 0.5002, 0.4775], ["Si", 0.7989, 0.5239, 0.3985], ["O", 0.2968, 0.8776, 0.7488], ["O", 0.0913, 0.903, 0.8267], ["O", 0.1326, 0.7952, 0.2523], ["O", 0.4789, 0.8496, 0.9104], ["O", 0.5068, 0.9342, 0.4771], ["O", 0.4407, 0.0609, 0.5412], ["O", 0.5098, 0.8867, 0.6017], ["O", 0.0262, 0.7335, 0.5341], ["O", 0.9268, 0.8882, 0.7626], ["Si", 0.2419, 0.5725, 0.7995], ["Si", 0.0333, 0.2397, 0.6281], ["Si", 0.8456, 0.9162, 0.6243], ["O", 0.509, 0.3069, 0.5742], ["Si", 0.2058, 0.2996, 0.7925], ["O", 0.6944, 0.9039, 0.4278], ["O", 0.5687, 0.2661, 0.2628], ["H", 0.9316, 0.6922, 0.1821], ["H", 0.5078, 0.6399, 0.2138], ["H", 0.12, 0.3283, 0.2357], ["H", 0.5949, 0.3557, 0.277], ["H", 0.8124, 0.9584, 0.8805], ["H", 0.5135, 0.4433, 0.828], ["H", 0.7693, 0.0372, 0.8455], ["H", 0.5766, 0.9199, 0.9154]]}, "structure_after_r2scan": {"lattice_angstrom": [[11.0, 0.0, 0.0], [-5.5, 9.526, 0.0], [0.0, 0.0, 27.644]], "sites_fractional": [["Mo", 0.1527, 0.6635, 0.0577], ["S", 0.8176, 0.3294, 0.0012], ["S", 0.8184, 0.3307, 0.1143], ["Mo", 0.3177, 0.9967, 0.0583], ["S", 0.9853, 0.6636, 0.0011], ["S", 0.9854, 0.6629, 0.1127], ["Mo", 0.1514, 0.1638, 0.058], ["S", 0.818, 0.8307, 0.0008], ["S", 0.8182, 0.8313, 0.1138], ["Mo", 0.3183, 0.4967, 0.0581], ["S", 0.9854, 0.164, 0.0011], ["S", 0.9842, 0.1636, 0.1141], ["Mo", 0.4845, 0.8305, 0.0581], ["S", 0.1524, 0.4969, 0.0012], ["S", 0.1516, 0.4965, 0.1144], ["Mo", 0.4845, 0.3303, 0.058], ["S", 0.1521, 0.9976, 0.0014], ["S", 0.1504, 0.9965, 0.1146], ["Mo", 0.6517, 0.6638, 0.0576], ["S", 0.3182, 0.3303, 0.0015], ["S", 0.3179, 0.3302, 0.1147], ["Mo", 0.8184, 0.9974, 0.0575], ["S", 0.4844, 0.6637, 0.0015], ["S", 0.4855, 0.6639, 0.1144], ["Mo", 0.6513, 0.1639, 0.0581], ["S", 0.318, 0.8308, 0.0017], ["S", 0.3179, 0.83, 0.1147], ["Mo", 0.8173, 0.496, 0.0573], ["S", 0.4843, 0.1632, 0.0017], ["S", 0.4846, 0.1638, 0.1147], ["Mo", 0.9847, 0.8309, 0.0574], ["S", 0.6505, 0.4965, 0.0011], ["S", 0.6518, 0.4973, 0.1142], ["Mo", 0.9849, 0.3304, 0.0576], ["S", 0.6512, 0.9975, 0.0019], ["S", 0.6519, 0.9972, 0.1145], ["O", 0.2904, 0.6729, 0.8471], ["O", 0.5205, 0.2703, 0.445], ["O", 0.6629, 0.7412, 0.7556], ["Si", 0.6426, 0.9071, 0.4822], ["Si", 0.4245, 0.9825, 0.7836], ["Si", 0.7991, 0.8943, 0.7384], ["O", 0.3494, 0.2087, 0.6762], ["O", 0.9512, 0.8675, 0.5983], ["O", 0.3448, 0.8583, 0.318], ["O", 0.1575, 0.1811, 0.3153], ["O", 0.2721, 0.8169, 0.5725], ["O", 0.2045, 0.0705, 0.7463], ["Si", 0.2208, 0.1001, 0.3502], ["Si", 0.8839, 0.2877, 0.3953], ["Si", 0.4756, 0.5804, 0.5164], ["O", 0.7519, 0.1668, 0.6878], ["O", 0.0829, 0.2098, 0.753], ["Si", 0.1474, 0.4195, 0.5365], ["Si", 0.8348, 0.3307, 0.6735], ["Si", 0.8517, 0.2125, 0.5042], ["Si", 0.9955, 0.8083, 0.2525], ["O", 0.3035, 0.772, 0.665], ["Si", 0.1412, 0.1411, 0.2542], ["O", 0.7715, 0.0368, 0.5106], ["O", 0.919, 0.6459, 0.7827], ["O", 0.3391, 0.9971, 0.4348], ["Si", 0.9401, 0.7926, 0.8034], ["Si", 0.6608, 0.048, 0.7252], ["O", 0.7634, 0.0124, 0.7579], ["O", 0.2332, 0.7531, 0.4794], ["O", 0.5804, 0.5331, 0.6634], ["O", 0.5983, 0.8912, 0.3422], ["Si", 0.4048, 0.1445, 0.2625], ["Si", 0.2147, 0.0526, 0.8043], ["Si", 0.4615, 0.8102, 0.6546], ["Si", 0.6457, 0.6838, 0.8125], ["O", 0.3074, 0.1681, 0.4991], ["O", 0.0458, 0.9743, 0.2488], ["O", 0.3048, 0.5026, 0.5119], ["O", 0.0464, 0.3542, 0.3855], ["O", 0.3854, 0.0002, 0.2391], ["O", 0.9086, 0.6943, 0.3902], ["Si", 0.9847, 0.5715, 0.7486], ["O", 0.8062, 0.1323, 0.3668], ["O", 0.7817, 0.5847, 0.5767], ["O", 0.3277, 0.3502, 0.7464], ["Mg", 0.468, 0.5555, 0.7247], ["O", 0.9744, 0.3401, 0.6486], ["Si", 0.4296, 0.7963, 0.3471], ["O", 0.8461, 0.9044, 0.3593], ["O", 0.126, 0.2042, 0.6657], ["O", 0.6431, 0.4914, 0.3893], ["O", 0.8907, 0.7179, 0.2098], ["O", 0.8004, 0.7452, 0.8371], ["O", 0.2719, 0.177, 0.4023], ["O", 0.0911, 0.55, 0.7817], ["O", 0.379, 0.7862, 0.4025], ["Si", 0.167, 0.7102, 0.5325], ["Si", 0.3386, 0.5978, 0.2659], ["Si", 0.9335, 0.8221, 0.3539], ["Si", 0.3574, 0.1498, 0.4455], ["O", 0.4574, 0.6616, 0.6534], ["Si", 0.3847, 0.1716, 0.5499], ["O", 0.2066, 0.42, 0.8228], ["O", 0.5663, 0.9018, 0.6969], ["O", 0.1784, 0.925, 0.6674], ["O", 0.3633, 0.0607, 0.8163], ["O", 0.9024, 0.7511, 0.3011], ["O", 0.8395, 0.91, 0.6823], ["Mg", 0.7237, 0.3818, 0.5687], ["O", 0.7719, 0.0171, 0.8851], ["Si", 0.9171, 0.7266, 0.5712], ["Si", 0.2128, 0.818, 0.6978], ["Si", 0.4525, 0.7886, 0.8557], ["O", 0.5549, 0.7225, 0.8471], ["O", 0.3517, 0.1144, 0.3193], ["O", 0.843, 0.4116, 0.3795], ["Si", 0.6028, 0.4397, 0.446], ["Si", 0.2097, 0.2041, 0.7149], ["Si", 0.2974, 0.8432, 0.2617], ["O", 0.1938, 0.4546, 0.2708], ["O", 0.7696, 0.5002, 0.4601], ["O", 0.5668, 0.5182, 0.7978], ["O", 0.697, 0.7914, 0.6086], ["O", 0.4276, 0.0469, 0.633], ["O", 0.0991, 0.9403, 0.3584], ["Mg", 0.1428, 0.3572, 0.3307], ["O", 0.2534, 0.0975, 0.5887], ["O", 0.7335, 0.3619, 0.6405], ["Si", 0.4214, 0.9559, 0.5843], ["O", 0.2997, 0.1896, 0.2367], ["O", 0.873, 0.4262, 0.7229], ["O", 0.5601, 0.0941, 0.7525], ["O", 0.5732, 0.7478, 0.5048], ["O", 0.5027, 0.5584, 0.5723], ["O", 0.4916, 0.9089, 0.8153], ["O", 0.3318, 0.7279, 0.2388], ["Mg", 0.5472, 0.3478, 0.6465], ["O", 0.0619, 0.6819, 0.705], ["O", 0.1135, 0.5482, 0.5452], ["O", 0.4531, 0.5707, 0.2382], ["O", 0.912, 0.0843, 0.6097], ["O", 0.7979, 0.2762, 0.5438], ["O", 0.3558, 0.6189, 0.7583], ["Si", 0.7415, 0.9644, 0.3741], ["Si", 0.2934, 0.0696, 0.6425], ["O", 0.0678, 0.2175, 0.229], ["O", 0.8206, 0.2414, 0.4492], ["Si", 0.3658, 0.869, 0.4485], ["O", 0.384, 0.6443, 0.3234], ["O", 0.0263, 0.2927, 0.5052], ["Si", 0.5703, 0.6334, 0.6229], ["O", 0.2209, 0.1903, 0.8291], ["O", 0.1475, 0.3429, 0.587], ["O", 0.5247, 0.4995, 0.4789], ["Si", 0.8072, 0.5275, 0.4007], ["O", 0.296, 0.8767, 0.7484], ["O", 0.0921, 0.901, 0.8264], ["O", 0.1322, 0.7894, 0.2555], ["O", 0.4761, 0.8526, 0.9093], ["O", 0.5097, 0.9317, 0.4787], ["O", 0.448, 0.0646, 0.5412], ["O", 0.5172, 0.8911, 0.6023], ["O", 0.0339, 0.7385, 0.5355], ["O", 0.9291, 0.8933, 0.7632], ["Si", 0.241, 0.5715, 0.7993], ["Si", 0.0365, 0.2426, 0.6283], ["Si", 0.849, 0.9209, 0.6243], ["O", 0.5133, 0.3096, 0.5736], ["Si", 0.2036, 0.2973, 0.7922], ["O", 0.6999, 0.9065, 0.4288], ["O", 0.5668, 0.2627, 0.2568], ["H", 0.9276, 0.6908, 0.1826], ["H", 0.5313, 0.6482, 0.2225], ["H", 0.1147, 0.3203, 0.2357], ["H", 0.5942, 0.3598, 0.2609], ["H", 0.8118, 0.9565, 0.8867], ["H", 0.5212, 0.4432, 0.8208], ["H", 0.7856, 0.0495, 0.852], ["H", 0.5736, 0.9232, 0.9148]]}, "definitions": "The barrier for holes is the channel's valence edge less the insulator's, and that for electrons is the insulator's conduction edge less the channel's. By our own rule, the glass's valence edge passes over one filled level for every 20 anions, which in oxides usually puts it 0.2 to 0.7 eV under the highest, and with nitrogen can put it further. Its conduction edge passes over up to as many empty levels that are spread over fewer than ten atoms.", "run_times": ["r²SCAN and HSE06 on the channel in our DFT code, 2 runs (3 to 12 atoms): 8 to 30 s each on 16 vCPUs (AMD EPYC, Intel Xeon).", "melt, quench and vibrations of the glass with PET-MAD, 6 runs (116 atoms): 1,085 to 1,237 s each on 4 vCPUs (Intel Xeon).", "r²SCAN relaxation of the glass in our DFT code, 6 runs (116 atoms): 180 to 485 s each on 16 vCPUs (AMD EPYC, Intel Xeon).", "levels of the glass in our DFT code, once with HSE06 and twice with dielectric-dependent PBE0, 6 runs (116 atoms): 208 to 313 s each on 16 vCPUs (AMD EPYC).", "melt and quench of the film with PET-MAD, 16 runs (140 atoms): 2,086 to 3,187 s each on 4 vCPUs (AMD EPYC).", "relaxation of the sheet on the film with PET-MAD and D3, 16 runs (176 atoms): 376 to 740 s each on 4 vCPUs (AMD EPYC).", "r²SCAN+rVV10 relaxation of the stack in our DFT code, 16 runs (176 atoms): 54 to 127 s each on 16 vCPUs (AMD EPYC, Intel Xeon)."]}